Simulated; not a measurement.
{"formula": "BaZnSi3O8", "space_group": "P-1", "property": "large polarons", "method": {"name": "r²SCAN, by Fröhlich's model and Feynman's solution of it, from the band masses, the Born charges and the vibrations at Γ", "program": "dft", "known_error": "In our tests on six simple semiconductors and halides, the electrons' coupling lay within 20% of the value that follows from measurements in five (listed by Devreese, arXiv:cond-mat/0004497) and was half of it in CuCl (whose measured phonon we took from memory), and holes, edges of d or f bands and compounds of Pb, Bi or Po weren't tested."}, "notes": ["Masses are in electron masses, at the polar phonons' energy from each band edge, and α is the Fröhlich coupling. The model leaves out short-range forces, which can trap a carrier whatever its α.", "Here k is in the reciprocal vectors of the cell that is given.", "The remaining notes are on the crystal's structure and ground state.", "The gap in r²SCAN is typically 20 to 30% too narrow, by our tests."], "caution": "Some of these results are doubtful; see the notes after them.", "values": {"electron_frohlich_coupling": 2.9, "electron_polaron_binding_meV": 154, "electron_polaron_mass_m_e": 0.87, "hole_frohlich_coupling": null, "hole_polaron_binding_meV": null, "hole_polaron_mass_m_e": null, "mean_longitudinal_polar_phonon_meV": 51}, "structure": {"cell": {"a": 7.306, "b": 7.583, "c": 8.189, "alpha": 113.33, "beta": 103.96, "gamma": 102.53}, "sites": [["Ba", "2i", 0.1301, 0.2878, 0.2592], ["Zn", "2i", 0.2136, 0.8201, 0.2044], ["Si", "2i", 0.2491, 0.1846, 0.8364], ["Si", "2i", 0.3314, 0.5842, 0.8291], ["Si", "2i", 0.366, 0.8063, 0.5907], ["O", "2i", 0.0424, 0.1288, 0.8703], ["O", "2i", 0.1993, 0.6743, 0.9442], ["O", "2i", 0.2553, 0.6948, 0.3632], ["O", "2i", 0.2701, 0.3357, 0.7408], ["O", "2i", 0.2688, 0.9724, 0.6996], ["O", "2i", 0.29, 0.6122, 0.6365], ["O", "2i", 0.3942, 0.1037, 0.3266], ["O", "2i", 0.4261, 0.3061, 0.0499]], "relaxed_in": "r²SCAN", "starting_structure": "a guess, made by putting other elements into another crystal's structure, and relaxing or resizing it with learned potentials"}, "ground_state": {"method": "r²SCAN", "program": "dft", "energy_above_hull_meV_per_atom": 0, "magnetic_order": "none"}, "notes_on_the_results": {"notes": ["ε∞ is 2.61 and ε₀ is 6.77, and 1/ε∞ − 1/ε₀, as a mean over directions, is 0.234. The longitudinal polar modes that screen most lie between 15 and 143 meV. One mean stands for them only roughly.", "Electrons, at Γ: the conductivity mass is 0.48, and α uses ⟨√m⟩² = 0.48. Summed over the polar modes, α is 2.90, and with a mean phonon of 51 meV the length √(ħ/2mω) is 12.5 Å. The polaron is bound by 154 meV, and its mass is 0.87.", "Holes, at the zone-boundary point k = (0, 0.5, −0.5): the conductivity mass is 8.1, and α uses ⟨√m⟩² = 9.9. Summed over the polar modes, α is 13.36, and with a mean phonon of 51 meV the length √(ħ/2mω) is 2.8 Å. The polaron is bound by 1110 meV, and its mass is 10000. With the band's anisotropy, the coupling is taken to add to the polaron's mass as α = 16.73 would in a round band. By direction and band, the masses run from about 3.8 to 31 or more, so one mass stands for them only roughly. The polaron's binding and mass are unsure, since so strongly coupled a carrier may well trap itself and hop, which a large polaron's model doesn't describe. None of these numbers for the holes counts as a value, since in r²SCAN another valley at a point near k = (−0.27, 0.09, 0.06), or a flat stretch of the band, lies within 0.05 eV of their edge, and the model leaves that out."]}, "run_times": {"this_property": ["r²SCAN DFPT Γ-point phonons, permittivity and Born charges with their ground state (26 atoms, 36 k-points, further k-points of its own for the field's response): 1.7 min on 16 vCPUs (AMD EPYC).", "r²SCAN single point with band energies, 4 runs (26 atoms, 36 k-points): from 10 s (bands at 14 k-points) to 28 s (bands at 189 k-points) on 16 vCPUs (AMD EPYC), summing to 73 s.", "Together these used 46 vCPU-minutes."]}}